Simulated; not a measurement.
{"formula": "C2H6SeSCl2", "space_group": "P2_1", "property": "spin–orbit splittings at the band edges", "method": {"name": "r²SCAN with spin–orbit coupling", "program": "dft", "known_error": "In our tests on 11 semiconductors with no atom heavier than tellurium, r²SCAN's split-off energies were typically 5% under the measured ones (in Carrier and Wei, arXiv:cond-mat/0403409), while its gaps are usually too narrow, and its spin splittings have had only one test against measurement (Sakano et al., arXiv:1205.3005)."}, "notes": ["The bands, and so the gap, were made self-consistent with spin–orbit coupling, with no atom moved.", "Coordinates of k are in the reciprocal axes of the conventional cell.", "The remaining notes are on the crystal's structure and ground state.", "In a crystal of molecules, the gap in r²SCAN+rVV10 was typically 35 to 45% narrower than by G₀W₀ in our tests."], "structure": {"cell": {"a": 6.348, "b": 6.729, "c": 7.856, "beta": 98.71}, "sites": [["C", "2a", 0.1358, 0, 0.3048], ["C", "2a", 0.1945, 0.7226, 0.8683], ["H", "2a", 0.0743, 0.8355, 0.8805], ["H", "2a", 0.1084, 0.8929, 0.2], ["H", "2a", 0.2039, 0.9293, 0.4251], ["H", "2a", 0.203, 0.6116, 0.9702], ["H", "2a", 0.2373, 0.1225, 0.2757], ["H", "2a", 0.3485, 0.7919, 0.8643], ["Se", "2a", 0.3326, 0.3467, 0.6511], ["S", "2a", 0.1122, 0.6097, 0.6631], ["Cl", "2a", 0.2687, 0.226, 0.9187], ["Cl", "2a", 0.3868, 0.4828, 0.3614]], "relaxed_in": "r²SCAN+rVV10", "starting_structure": "a measured one from the Crystallography Open Database"}, "values": {"r²SCAN_gap_without_the_coupling_eV": 2.93, "r²SCAN_gap_with_the_coupling_eV": 2.86, "valence_top_at": "near k = (0.02, 0.25, 0.02)", "conduction_bottom_at": "near k = (0.31, 0, −0.27)", "valence_spin_splitting_meV": 9, "conduction_spin_splitting_meV": 110}, "ground_state": {"method": "r²SCAN+rVV10", "program": "dft", "energy_above_hull_meV_per_atom": 43, "magnetic_order": "none"}, "notes_on_the_results": {"notes": ["Without the coupling, neither edge is a threefold level that lies clear of the other bands, so no split-off energy is given.", "Spins at the valence edge: the band's two branches lie 9.4 meV apart. The edge is a valley away from the k-points at which time reversal makes them meet, so it has no linear coefficient. Of such points the band comes nearest to the edge at Γ, 14 meV lower, near which its branches part by 2αk, with α of 0.06 eV Å roughly along [2 0 −3], under 0.05 along [0 1 0], and next to nothing at right angles to both.", "Spins at the conduction edge: the band's two branches lie 109 meV apart, with their spins along [2 0 1]. The edge is a valley away from the k-points at which time reversal makes them meet, so it has no linear coefficient. Of such points the band comes nearest to the edge at the zone-boundary point k = (0, 0, 0.5), 61 meV higher, near which its branches part by 2αk, with α of 0.28 eV Å roughly along [1 0 0] and next to nothing across it."]}, "run_times": {"this_property": ["r²SCAN single point (24 atoms, 36 k-points): 10 s on 4 vCPUs (AMD EPYC).", "r²SCAN single point (24 atoms, 120 k-points): 12 s on 16 vCPUs (AMD EPYC).", "r²SCAN single point with band energies, 3 runs (24 atoms, 36 k-points): from 9 s (bands at 25 k-points) to 17 s (bands at 70 k-points) on 16 vCPUs (AMD EPYC), summing to 40 s.", "r²SCAN+SOC single point with band energies (24 atoms, 36 k-points, with a search for the band edges over many further k-points): 62 s on 16 vCPUs (AMD EPYC).", "Together these used 31 vCPU-minutes."]}}